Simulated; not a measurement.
{"formula": "Li2SiO3", "space_group": "Cmc2_1", "property": "relaxed structure and ground state", "method": {"name": "RPBE", "program": "dft", "in_general": "The crystal is relaxed with density functional theory in a plane-wave PAW code, using RPBE, a GGA functional, with spin. DFT starts from a learned potential's guess (PET-MAD or PET-OMat) where that lies near the starting structure, and from the starting structure too where the guess goes far. A few collinear magnetic orders are tried wherever a moment survives, and the relaxation keeps the starting symmetry unless such an order lowers it. All this is at 0 K, for perfectly ordered crystals, without zero-point energy, spin–orbit coupling, a Hubbard U or long-range dispersion forces."}, "values": {"volume_Å3_per_atom": 10.55, "density_g_per_cm3": 2.36, "formation_energy_eV_per_atom": -2.399, "band_gap_eV": 5.14, "least_direct_gap_eV": 5.42, "magnetic_order": "none"}, "structure": {"cell": {"a": 9.568, "b": 5.517, "c": 4.795}, "sites": [["Li", "8b", 0.1748, 0.1527, 0], ["Si", "4a", 0, 0.3302, 0.4879], ["O", "4a", 0, 0.3886, 0.8378], ["O", "8b", 0.144, 0.1923, 0.4093]], "relaxed_in": "RPBE", "starting_structure": "a measured one from the Crystallography Open Database", "before_relaxation": {"space_group": "Cmc2_1", "cell": {"a": 9.394, "b": 5.404, "c": 4.649}, "sites": [["Li", "8b", 0.1737, 0.1551, 0], ["Si", "4a", 0, 0.3297, 0.4936], ["O", "4a", 0, 0.3857, 0.8485], ["O", "8b", 0.1446, 0.1923, 0.4132]]}}, "measured": ["Measured at 298 K: a = 9.394 Å, b = 5.404 Å and c = 4.649 Å (Arima et al., Journal of the Ceramic Society of Japan, 2023; COD 1572506). The relaxed volume is 7.2% larger. In the measured cell, the relaxed fractional coordinates put every atom within 0.04 Å of its measured place."], "notes_on_the_results": {"notes": ["Relaxed Li₂SiO₃: space group Cmc2_1, 12 atoms in the primitive cell, 10.55 Å³ per atom, 2.36 g/cm³", "Neighbours: Li has 4 O (3 at 1.97 to 2.00 and 1 at 2.26 Å) [LiO₄ tetrahedron, uneven bonds, angles 100 to 120°]. Si has 4 O (2 at 1.62 and 2 at 1.71 Å) [SiO₄ tetrahedron, angles 104 to 117°]. O1 has 2 Si at 1.71 Å (126° apart) and 2 Li at 2.26 Å. O2 has 1 Si at 1.62 Å and 3 Li (1 at 1.97, 1 at 1.98 and 1 at 2.00 Å). The shortest Li–Li distance is 2.93 Å, Li–Si 3.04 Å and Si–Si 3.04 Å.", "Formation energy: −2.399 eV per atom, from bcc Li (space group Im-3m), Si (space group Fd-3m) and O₂ molecules.", "Magnetism: no moments survive from a start with parallel spins.", "Band gap (RPBE): 5.14 eV, indirect, from the zone-boundary point k = (0, 0, 0.5) to Γ. The least direct gap is 5.42 eV, at Γ. Here k is in the reciprocal axes of the conventional cell."]}, "run_times": {"this_calculation": ["RPBE single point, 2 runs (12 atoms): 6 s (300 k-points) and 22 s (96 k-points, spin-polarised) on 4 vCPUs (AMD EPYC).", "RPBE relaxation (12 atoms, 96 k-points, 10 steps): 54 s on 4 vCPUs (AMD EPYC).", "RPBE single point with band energies, 2 runs (12 atoms, 64 k-points): 6 s (bands at 16 k-points) and 15 s (bands at 101 k-points) on 4 vCPUs (AMD EPYC).", "Together these used 6.9 vCPU-minutes."]}}